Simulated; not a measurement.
{"series": "HF* → F* + H* on TaSi₂(10-12)", "what_changes": "the layer that covers the face", "about": "These values are gathered from the members' own records, and the series may have further members that aren't given here. A pair of members is compared in the methods that have both. The methods disagree on it if two put it in opposite orders, each by more than any stated margin, and it's otherwise too close to tell if one is within that margin. Signs are counted likewise. A percentage is null where the mean size is within the margin. Agreement between methods doesn't show that they're right.", "quantities": [{"quantity": "the top above the free molecule, in eV", "methods_and_checks": ["Plane-wave PAW DFT. rev-vdW-DF2 made the structures and vibrations, from starts that learned potentials proposed, and r²SCAN+rVV10, optB88-vdW and RPBE are single points on those structures. optB88-vdW is close kin to rev-vdW-DF2, so their agreement shows little. RPBE has no dispersion, so it binds large fragments too weakly, to the slab and to each other. A star marks what is adsorbed. Energies are electronic, with no zero-point energy unless they say so. PET-MAD ran with D3 dispersion. A covered cell keeps its whole layer, and no barrier to getting through that is counted. Against 15 barriers of small molecules on Ru, Rh, Ir and NiAl, derived from measurements (three are those of functionals that match molecular beams, one of them RPBE), the mean absolute error was 0.41 eV (46% of the mean size) in rev-vdW-DF2, 0.50 (55%) in r²SCAN+rVV10, 0.35 (39%) in optB88-vdW and 0.16 (18%) in RPBE. On average rev-vdW-DF2 put the 7 from the gas 0.56 eV (77%) too low, the 5 splittings on the surface 0.29 eV (31%) too low and the 3 recombinations 0.28 eV (22%) too high. In rev-vdW-DF2, 29 differences between them of over 0.2 eV (0.87 on average) were 58% off, and 86% had the right sign. So rev-vdW-DF2 missed our pass mark (0.2 eV and 25%, with differences under 50% off and 85% right in sign). RPBE met it. Trends between faces are barely tested. No measured case had a halogen, a precursor or a large ligand, or was on Mo or a silicide. That check is of clean faces. Among spectators only two values were checked, water's binding among O on Ru and CO's barrier to burning among O on Rh (with 0.44 of a layer, against the measured 0.5), and the mean absolute error was 0.18 eV (20% of the mean size) in rev-vdW-DF2, 0.33 (37%) in r²SCAN+rVV10, 0.18 (21%) in optB88-vdW and 0.27 (30%) in RPBE. These are too few for a pass."], "members": [{"member": "none", "rev-vdW-DF2": -0.05, "r²SCAN+rVV10": -0.09, "optB88-vdW": -0.08, "RPBE": 0.33}, {"member": "F*, 30 in the cell, or 19.6 a nm²", "note": "Its own record lists doubts. ", "rev-vdW-DF2": 1.59, "r²SCAN+rVV10": 1.72, "optB88-vdW": 1.48, "RPBE": 2.25}], "agreement": {"margin": 0.05, "all methods but RPBE": {"on_each_member's_sign": {"agree": 1, "disagree": 0, "too_close_to_tell": 1}, "on_each_pair's_order": {"agree": 1, "disagree": 0}}, "all methods": {"on_each_member's_sign": {"agree": 1, "disagree": 1}, "on_each_pair's_order": {"agree": 1, "disagree": 0}}, "r²SCAN+rVV10 against rev-vdW-DF2": {"on_each_member's_sign": {"agree": 1, "disagree": 0, "too_close_to_tell": 1}, "on_each_pair's_order": {"agree": 1, "disagree": 0}, "mean_difference": 0.045, "mean_absolute_difference_as_percent_of_the_mean_size": 10.4, "mean_absolute_difference_in_changes_between_members_as_percent_of_their_mean_size": 10.4}, "optB88-vdW against rev-vdW-DF2": {"on_each_member's_sign": {"agree": 1, "disagree": 0, "too_close_to_tell": 1}, "on_each_pair's_order": {"agree": 1, "disagree": 0}, "mean_difference": -0.07, "mean_absolute_difference_as_percent_of_the_mean_size": 8.5, "mean_absolute_difference_in_changes_between_members_as_percent_of_their_mean_size": 4.9}, "RPBE against rev-vdW-DF2": {"on_each_member's_sign": {"agree": 1, "disagree": 0, "too_close_to_tell": 1}, "on_each_pair's_order": {"agree": 1, "disagree": 0}, "mean_difference": 0.52, "mean_absolute_difference_as_percent_of_the_mean_size": 63.4, "mean_absolute_difference_in_changes_between_members_as_percent_of_their_mean_size": 17.1}}}]}